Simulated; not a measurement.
{"formula": "PtIn4", "space_group": "P4/mmm", "property": "optical response and colour of a metal", "method": {"name": "r²SCAN", "program": "dft", "known_error": "In our tests on 21 metals, its reflectance near 633 nm missed the measured one by 4 percentage points in the median, but by 19 to 28 in copper, TiN and AuAl₂, and in an earlier test by 38 in VN."}, "notes": ["The spectrum is that of independent particles, without local fields or spin–orbit coupling. The free electrons' damping isn't calculated, but taken as 0.1 eV. The transitions between bands are smeared by 0.1 eV, and their lifetimes, which would smooth peaks and dips, are left out.", "A reflectance is a flat surface's at normal incidence, and the colour is that of its mirror reflection in daylight. They and ε are means over polarisations. The film is free-standing and has that mean ε, and the sunlight is AM1.5G. The sphere is far smaller than the wavelength, and a value for a range is a mean over photon energy. The dip is the lowest clear local minimum from 390 to 750 nm, and its place is only rough.", "The lowest plasmon is taken as the first energy at which ε₁ rises through zero with an ε₂ under 2, or under 5 if that zero is sharp. The strongest peak of energy loss can lie far higher. Over 8 eV ε₁ often grazes zero, so the plasmon can be many eV wide, and another zero could have counted. Its energy hasn't been tested against measurement."], "caution": "The crystal's structure or ground state is in some doubt; see the notes after the results.", "values": {"unscreened_plasma_energy_of_free_electrons_eV": 6.9, "least_unscreened_plasma_energy_over_polarisations_eV": 6.76, "polarisation_of_plasmon_and_onset": "none, as they are those of the mean ε", "lowest_plasmon_eV": 11.68, "interband_onset_eV": null, "reflectance_percent": {"450 nm": 69, "550 nm": 63, "633 nm": 62, "650 nm": 63}, "permittivity_at_633_nm": {"ε1": -8.7, "ε2": 18}, "dip_in_reflectance": {"wavelength_nm": 610, "reflectance_percent": 62}, "interband_ε2": {"0.5 eV": 54, "0.75 eV": 31, "1 eV": 27, "1.25 eV": 22, "1.5 eV": 19, "2 eV": 18, "3 eV": 8.8, "5 eV": 4.6}, "plasmonic_quality_−ε1/ε2_at_633_nm": 0.48, "colour_CIELAB": {"L*": 84, "a*": 1, "b*": -4, "C*": 5}, "sunlight_absorbed_by_an_opaque_piece_percent": 28, "daylight_through_a_10_nm_film_percent": 22, "width_of_hyperbolic_range_eV": 0.0, "absorption_of_a_small_sphere_in_water_um2_per_um3": {"400 to 700 nm": 15, "700 to 1350 nm": 4.5}, "mean_interband_ε2_from_800_to_2500_nm": 28}, "structure": {"cell": {"a": 4.527, "c": 6.056}, "sites": [["Pt", "1a", 0, 0, 0], ["In", "4i", 0, 0.5, 0.2618]], "relaxed_in": "r²SCAN", "starting_structure": "a calculated one, made by putting other elements into a structure from the Materials Project or the Crystallography Open Database and relaxing it with the learned potential PET-OMat"}, "ground_state": {"method": "r²SCAN", "program": "dft", "energy_above_hull_meV_per_atom": 44, "magnetic_order": "none"}, "notes_on_the_results": {"notes": ["The free electrons' plasma energy is 6.90 eV (6.8 across c and 7.2 along c). With the transitions between bands, the lowest plasmon lies at 11.68 eV, where the mean ε₁ rises through zero and ε₂, with the free electrons' part, is 0.75.", "The mean ε₂ of the transitions between bands is already over 1 at 0.3 eV, the lowest energy that is looked at, so no onset is given. A clear window, in which it stays under 1 just above the plasmon, is looked for only where the plasmon lies under 5 eV.", "At 633 nm, by axis, ε is −5.8 + 17i across c and −14 + 21i along c. Depending on the polarisation, it reflects 59% across c and 70% along c, a contrast of 11 points.", "The absorption of a small sphere of it in water has no strong, clear peak between 0.5 and 5 eV, but rises to 124 μm² per μm³ by 5 eV. The sphere's plasmon needs ε₁ near −3.5 and a small ε₂.", "The remaining notes are on the crystal's structure and ground state.", "The crystal's relaxation began in space group P4/nbm with 10 atoms in the primitive cell, and ended within 0.03 Å of the higher symmetry of space group P4/mmm.", "The crystal lies 44 meV per atom above another structure of this formula, one from our own calculations in space group R-3m."]}, "run_times": {"this_property": ["r²SCAN single point with independent-particle optics (5 atoms, 490 k-points, 245-point k-mesh for the optics, 77 bands, k·p interpolation between the k-points): 33 s on 4 vCPUs (AMD EPYC)."]}}